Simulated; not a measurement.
{"formula": "KI", "space_group": "Fm-3m", "property": "the gap in a hybrid whose share of exact exchange follows the crystal's screening", "method": {"name": "a dielectric-dependent hybrid, starting from the crystal as relaxed in r²SCAN+rVV10", "program": "dft", "run_in": "DD-r²SCANH with spin–orbit coupling", "in_general": "DD-r²SCANH is r²SCAN with a share 1/ε∞ of exact exchange at every range. Elements beyond Ni bring spin–orbit coupling, except beside some lanthanides. Zero-point motion, narrowing wide gaps by up to 1 eV, is omitted. Allowing for both, over 39 solids (Riemelmoser et al., 2026, Nat. Commun. 17, 8323) its mean error was 0.1 eV for gaps under 4.5 eV and 0.4 above. HSE06 rivals it only below 2 eV. The DFT code gives the permittivity and the levels, and our own scripts find the band edges among them.", "caveats": ["This hybrid has no fitted number, but its authors chose r²SCAN as its base by agreement with measured band gaps, and this crystal may have been among those compared."]}, "notes": ["That share is the inverse of the electronic permittivity, which by perturbation theory in r²SCAN is 2.78."], "values": {"band_gap_by_DD-r²SCANH_in_eV": 6.32, "excess_of_the_least_direct_gap_over_the_band_gap_by_DD-r²SCANH_in_eV": 0, "electronic_permittivity_by_r²SCAN": 2.78}, "structure": {"cell": {"a": 7.006}, "sites": [["K", "4a", 0, 0, 0], ["I", "4b", 0.5, 0.5, 0.5]], "relaxed_in": "r²SCAN+rVV10", "starting_structure": "a measured one from the Crystallography Open Database"}, "notes_on_the_results": {"notes": ["The DFT code calculated the crystal as relaxed in r²SCAN+rVV10, with no atom moved, in the dielectric-dependent hybrid DD-r²SCANH, which here is r²SCAN with 36.0% exact exchange at every range.", "Band gap in DD-r²SCANH, with spin–orbit coupling: 6.32 eV, direct, at Γ. Without the coupling the band gap is 6.68 eV."]}, "run_times": {"this_calculation": ["r²SCAN DFPT permittivity and Born charges with their ground state (2 atoms, 5×5×5 k-mesh, 6×6×6 k-mesh for the field's response in a reduced basis): 77 s on 4 vCPUs (Intel Xeon).", "r²SCAN-based global hybrid single point (2 atoms, 4×4×4 k-mesh): 2 s on 16 vCPUs (Intel Xeon).", "r²SCAN+SOC single point with band energies (2 atoms, 4×4×4 k-mesh, with a search for the band edges over many further k-points): 10 s on 4 vCPUs (Intel Xeon).", "r²SCAN-based global hybrid+SOC single point (2 atoms, 4×4×4 k-mesh): 12 s on 16 vCPUs (Intel Xeon).", "Together these used 9.5 vCPU-minutes."]}}